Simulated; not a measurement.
{"step": "cyclo[C(O)CCH2CHCHCHCHCH]* + O* → cyclo[C(O)CCH2CHCHCCHCH]* + OH*", "face": "Rh(100)", "about": "Part of a network of reactions for the thermal atomic layer deposition of Rh on itself. The slab was cut from the crystal at rev-vdW-DF2's lattice (a = 3.811 Å), and is 7.6 Å thick, with its lowest 60% of atoms held. In rev-vdW-DF2 its surface energy is 14% above that of the lowest face that was tried, (111). In rev-vdW-DF2's tests of this slab with Cl, CO and an adatom, a finer k-mesh than the energies' moved an energy of adsorption by up to 0.01 eV (0.6%), a wider cell (where the site was the same) by 0.007 eV (0.4%), and more held layers by 0.02 eV (1.1%), where the percentages are of those energies' mean size.", "method": "Plane-wave PAW DFT in our DFT code. rev-vdW-DF2 made the structures and vibrations, from starts that learned potentials proposed, and r²SCAN+rVV10, optB88-vdW and RPBE are single points on those structures. optB88-vdW is close kin to rev-vdW-DF2, so their agreement shows little, and RPBE has no dispersion, so it binds large fragments too weakly. A star marks what is adsorbed. Each fragment is alone in its cell on a clean face, where a film that grows is crowded and rough. Energies are electronic, with no zero-point energy unless they say so. The slab is Rh125, with its lowest 75 atoms held, in a cell of 1.82 nm² by 25 Å, with a dipole correction. Its k-mesh is 2×2 shifted for structures and 3×3 shifted for energies, which are extrapolated from a Gaussian smearing of 0.2 eV. Each energy had a search for lower electronic states. rev-vdW-DF2's also tested for a magnet, and the other methods have spin only where it found one. Wavenumbers are with the slab held still, so by the reduced mass the stretch of a bond to one of its atoms is too low, by up to about half where that atom is much the lighter. Reactants and products are each at their lowest found, and apart, from runs that aren't among those timed here. Atoms count as bonded within 1.22 times the sum of their covalent radii plus 0.1 Å, and hollows of different stacking aren't told apart.", "search": "The learned potential PET-MAD began 18 scans and 40 guesses with the bonds half made, and refined the lowest, which it also tried at 24 other places. Another learned potential climbed from 32 copies of the lowest tops. DFT tried 3 of the lowest paths, and a lower one may exist. Moves between sites and conformers are taken to be faster than the step. One calculator jumped between all these structures, which is the likely cause of any warning on its trajectory's energy.", "known_errors": ["Against 15 barriers of small molecules on Ru, Rh, Ir and NiAl, derived from measurements (three are those of functionals that match molecular beams, one of them RPBE), the mean absolute error was 0.41 eV (46% of the mean size) in rev-vdW-DF2, 0.50 (55%) in r²SCAN+rVV10, 0.35 (39%) in optB88-vdW and 0.16 (18%) in RPBE. On average rev-vdW-DF2 put the 7 from the gas 0.56 eV (77%) too low, the 5 splittings on the surface 0.29 eV (31%) too low and the 3 recombinations 0.28 eV (22%) too high. In rev-vdW-DF2, 29 differences between them of over 0.2 eV (0.87 on average) were 58% off, and 86% had the right sign. So rev-vdW-DF2 missed our pass mark (0.2 eV and 25%, with differences under 50% off and 85% right in sign). RPBE met it. Trends between faces are barely tested. No measured case had a halogen, a precursor or a large ligand, or was on Mo or a silicide.", "A random 162 steps were searched again on PET-MAD alone, about three times as hard and from another seed. In rev-vdW-DF2 its top was over 0.1 eV lower (about 14% of a typical barrier) in 24, and that much higher in 11. Only 10 of the lower ones were converged saddles that lead to the products, and those were at most 0.5 eV lower.", "As a test of the program alone, VASP made r²SCAN+rVV10 single points on the same structures for 1099 steps of smaller fragments without spin. Its barriers differed from our DFT code's by a mean 0.004 eV (0.6% of their mean size), and by at most 0.03."], "outcome": "The top is a saddle that was converged on DFT's forces, with a negative curvature along its mode. DFT relaxations from its two sides gave the structures before and after it. Those could stop at 0.05 eV/Å, so either may be a shelf and no true minimum.", "top_above_the_reactants_eV": {"rev-vdW-DF2": 1.34, "r²SCAN+rVV10": 1.45, "optB88-vdW": 1.38, "RPBE": 1.34, "range": "0.11 eV, 8% of their mean size (0.11 eV without RPBE)"}, "reaction_energy_eV": {"rev-vdW-DF2": -0.21, "r²SCAN+rVV10": -0.23, "optB88-vdW": -0.23, "RPBE": -0.28, "range": "0.07 eV, 29% of their mean size (0.02 eV without RPBE)", "signs": "agree"}, "rates": {"about": "By transition-state theory, at kT/h over the highest in free energy of the top and the two sides, with no tunnelling, diffusion or count of equivalent paths. Where two fragments meet, a constant is per site, and is to be multiplied by both coverages. The adsorbate's atoms vibrate harmonically on a rigid slab, with imaginary modes and those under 50 cm⁻¹ raised to that, which understates the entropy of what is loosely bound.", "°C": [200, 300, 400], "forward": {"rev-vdW-DF2_zero_point_change_to_the_top_eV": -0.16, "rev-vdW-DF2_prefactor_over_the_top_at_300_°C_per_s": "3.2e+12", "log10_rate_constant_per_s": {"rev-vdW-DF2": [-0.2, 2.1, 3.7], "r²SCAN+rVV10": [-1.4, 1.1, 2.8], "optB88-vdW": [-0.6, 1.7, 3.3], "RPBE": [-0.1, 2.1, 3.7], "range": [1.3, 1.0, 0.9], "range_without_RPBE": [1.2, 1.0, 0.9]}}, "backward": {"rev-vdW-DF2_zero_point_change_to_the_top_eV": -0.17, "rev-vdW-DF2_prefactor_over_the_top_at_300_°C_per_s": "5.4e+12", "log10_rate_constant_per_s": {"rev-vdW-DF2": [-2.0, 0.6, 2.4], "r²SCAN+rVV10": [-3.4, -0.6, 1.4], "optB88-vdW": [-2.7, 0.0, 1.9], "RPBE": [-2.7, 0.0, 1.9], "range": [1.4, 1.2, 1.0], "range_without_RPBE": [1.4, 1.2, 1.0]}}}, "in_rev-vdW-DF2": {"apart": {"cyclo[C(O)CCH2CHCHCHCHCH]*": "O to 1 Rh; C to 1 Rh (×6); C to 2 Rh", "O*": "O to 4 Rh", "OH*": "O to 2 Rh", "cyclo[C(O)CCH2CHCHCCHCH]*": "O to 2 Rh; C to 1 Rh (×3); C to 2 Rh (×2)"}, "along_the_path": {"before": {"eV_against_the_top_on_the_structures_mesh": -1.33, "parting_C11–H12_Å": 1.09, "forming_H12–O17_Å": 2.49, "bonded": "O to 1 Rh; C to 1 Rh (×6); C to 2 Rh; O to 2 Rh"}, "top": {"eV_against_the_top_on_the_structures_mesh": 0.0, "parting_C11–H12_Å": 1.61, "forming_H12–O17_Å": 1.12, "bonded": "O to 1 Rh; C to 1 Rh (×6); C to 2 Rh; O to 2 Rh"}, "after": {"eV_against_the_top_on_the_structures_mesh": -1.19, "parting_C11–H12_Å": 3.42, "forming_H12–O17_Å": 0.98, "bonded": "O to 1 Rh; C to 2 Rh (×3); C to 1 Rh (×4); O to 2 Rh"}}, "at_the_top": {"bonds_to_the_slab_Å": {"O1–Rh(s)": [2.05], "C2–Rh(s)": [2.23], "C3–Rh(s)": [2.04, 2.07], "C7–Rh(s)": [2.16], "C9–Rh(s)": [2.16], "C11–Rh(s)": [2.19], "C13–Rh(s)": [2.26], "C15–Rh(s)": [2.13], "O17–Rh(s)": [2.02, 2.02]}, "own_bonds_Å": {"O1–C2": 1.33, "C2–C3": 1.48, "C3–C4": 1.52, "C4–C7": 1.53, "C7–C9": 1.48, "C9–C11": 1.44, "C11–C13": 1.45, "C2–C15": 1.46, "C13–C15": 1.48}, "bader_charge_e": -1.34, "bader_charges_e": {"O1": -0.98, "C2": 0.6, "C3": -0.19, "C4": 0.06, "C7": -0.12, "C9": -0.08, "C11": -0.26, "C13": -0.09, "C15": -0.1, "O17": -0.9}, "work_function_eV": {"clean": 5.37, "with_it": 5.06}, "d_band_centre_of_the_bonded_atoms_when_clean_eV": -1.69, "largest_move_of_a_slab_atom_Å": 0.18, "wavenumbers_cm-1": "724i 92 134 156 226 265 292 320 327 334 349 355 387 433 457 469 480 544 584 622 639 688 712 752 812 825 858 897 924 984 1008 1042 1083 1129 1148 1156 1205 1230 1249 1257 1279 1303 1340 1361 1397 2712 2917 2927 2931 2985 3013", "structure_Å": "O1 0.00 0.00 2.04; C2 0.72 1.10 1.86; C3 2.16 0.90 1.58; C4 3.11 1.42 2.65; H5 2.60 1.65 3.60; H6 3.92 0.71 2.85; C7 3.68 2.66 1.96; H8 4.79 2.72 2.03; C9 3.11 4.03 2.05; H10 3.84 4.78 2.40; C11 1.76 4.49 1.97; H12 1.53 6.08 1.88; C13 0.49 3.80 2.05; H14 -0.32 4.44 2.47; C15 0.07 2.39 2.12; H16 -0.92 2.25 2.56; O17 1.40 7.15 1.56; Rh(s) -0.04 -0.64 0.09; Rh(s) -0.02 2.10 0.01; Rh(s) 2.67 -0.52 0.16; Rh(s) 2.78 2.12 0.07; Rh(s) 2.77 4.76 0.05; Rh(s) 0.01 4.72 0.04; Rh(s) 2.76 7.51 0.10; Rh(s) 0.00 7.47 0.12"}}, "notes": ["Whatever has over nine atoms other than H is in a wider cell than the rest. Each energy is taken against its own cell's clean slab."], "run_times": ["a search for a fragment's poses with the learned potential PET-MAD (141 atoms): 1,659 s on 16 vCPUs (AMD EPYC).", "a search for a step's saddles with the learned potential PET-MAD (142 atoms): 2,904 s on 16 vCPUs (Intel Xeon).", "rev-vdW-DF2 search for a saddle and its ends in our DFT code, with the learned potential PET-MAD choosing the steps (142 atoms): 7,767 s on 16 vCPUs (Intel Xeon).", "rev-vdW-DF2 relaxation of a slab in our DFT code (125 atoms): 209 s on 16 vCPUs (Intel Xeon).", "a run of our DFT code that needed more memory, 2 runs (125 to 142 atoms): 359 to 912 s each on 16 vCPUs (Intel Xeon).", "rev-vdW-DF2 single point on a slab in our DFT code, with a search for lower electronic states, 2 runs (125 to 142 atoms): 478 to 1,073 s each on 32 vCPUs (AMD EPYC, Intel Xeon).", "r²SCAN+rVV10 single point on a slab in our DFT code, with a search for lower electronic states, 2 runs (125 to 142 atoms): 561 to 694 s each on 16 vCPUs (Intel Xeon).", "optB88-vdW single point on a slab in our DFT code, with a search for lower electronic states, 2 runs (125 to 142 atoms): 151 to 196 s each on 16 vCPUs (AMD EPYC).", "RPBE single point on a slab in our DFT code, with a search for lower electronic states, 2 runs (125 to 142 atoms): 152 to 285 s each on 16 vCPUs (AMD EPYC, Intel Xeon).", "rev-vdW-DF2 single point on a slab in our DFT code, with a search for lower electronic states (125 atoms): 210 s on 16 vCPUs (Intel Xeon).", "searches for saddles and their ends with a learned potential, and not DFT (142 atoms): 22 s on one shared H100.", "rev-vdW-DF2 force constants of an adsorbate by finite differences in our DFT code, 3 runs (142 atoms): 1,771 to 4,534 s each on 16 vCPUs (AMD EPYC, Intel Xeon)."]}